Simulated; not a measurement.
{"formula": "RbCl", "space_group": "Fm-3m", "property": "the elastic constants, and the bulk, shear and Young's moduli", "method": {"name": "small strains, starting from the crystal as relaxed in revPBE+D3", "program": "our DFT code", "run_in": "revPBE+D3", "as_run": ["Our DFT code strained the relaxed crystal, in revPBE+D3."], "in_general": "The cell is strained slightly along each independent direction, its atoms are relaxed, and the elastic constants are read from the stresses, in the ground state's own method and magnetic order. The moduli are Hill's means for a dense polycrystal at 0 K. They say how a perfect crystal gives at first, and nothing of when it yields or breaks. Our DFT code, VASP or ABINIT gives the forces and stresses, and our own scripts fit the constants to them. Outside our DFT code they also relax the atoms, and they correct VASP's stress for its cutoff."}, "notes": ["Our DFT code strained the relaxed crystal, in revPBE+D3."], "caution": "Some of these results are doubtful; see the notes after them.", "values": {"bulk_modulus_in_GPa": 14, "shear_modulus_in_GPa": 7, "Young's_modulus_in_GPa": 19}, "structure": {"cell": {"a": 6.666}, "sites": [["Rb", "4a", 0, 0, 0], ["Cl", "4b", 0.5, 0.5, 0.5]], "relaxed_in": "revPBE+D3", "starting_structure": "a measured one from the Crystallography Open Database"}, "notes_on_the_results": {"notes": ["Elastic constants in GPa (atoms relaxed under strains of about 1%): C₁₁ = 34.8, C₁₂ = 3.5, C₄₄ = 4.1.", "A polycrystal, by Hill's mean: bulk modulus 14.0 GPa, shear modulus 7.3 GPa, Young's modulus 18.6 GPa, Poisson's ratio 0.28. The crystal is so anisotropic that the mean is only a rough guide, since Reuss's and Voigt's bounds put the shear modulus between 5.8 and 8.7 GPa."]}, "run_times": {"this_calculation": ["Our DFT code, revPBE+D3 relaxation in a fixed cell for the elastic constants, 2 runs (2 atoms, 6×6×6 k-mesh, 1 step): 1 s each on 4 vCPUs (Intel Xeon)."]}}